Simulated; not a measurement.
{"formula": "YbCu2Ge2", "space_group": "I4/mmm", "property": "Bader charges", "method": {"name": "r²SCAN, with Bader's analysis of the density", "program": "our DFT code", "known_error": "In our tests on over 100 crystals, our DFT code's and VASP's mean charges of an element differed by 0.01 e in the median, and by about 0.3 e at most, in perchlorates, where our DFT code's match a calculation with all the electrons."}, "notes": ["A Bader charge is not an oxidation state: in a salt it's usually smaller, and in an alloy it also counts how the atoms share the space.", "Our own script averages the atoms' charges, and gives any maximum of the density on a bond between two like atoms of a non-metal or metalloid to those atoms.", "Electrons between the atoms, as in an electride, count as an atom's unless the density has a maximum there.", "The values leave out spin–orbit coupling.", "The remaining notes are on the crystal's structure and ground state.", "r²SCAN binds trivalent Yb too weakly, by about 0.6 eV for each Yb atom beyond its usual error, and divalent YbCl₂ by 0.4, in our tests against measurement. It also puts Yb's filled 4f levels too high, which narrows the gap of a compound of divalent Yb or closes it."], "caution": "The crystal's structure or ground state is in some doubt; see the notes after the results.", "structure": {"cell": {"a": 4.049, "c": 10.211}, "sites": [["Yb", "2a", 0, 0, 0], ["Cu", "4d", 0, 0.5, 0.25], ["Ge", "4e", 0, 0, 0.3801]], "relaxed_in": "r²SCAN", "starting_structure": "a calculated one from the Materials Project"}, "values": {"mean_charges_e": {"Yb": 1.46, "Cu": -0.14, "Ge": -0.59}, "mean_basin_volumes_Å3": {"Yb": 16.0, "Cu": 14.2, "Ge": 19.6}}, "ground_state": {"method": "r²SCAN", "program": "our DFT code", "energy_above_hull_meV_per_atom": 0, "magnetic_order": "none"}, "notes_on_the_results": {"notes": ["The remaining notes are on the crystal's structure and ground state.", "Spin–orbit coupling takes the ground state's density of states at the Fermi level from 0.48 to 0.87 per eV per atom. So large a change may come from a sharp peak, and is then unreliable."]}, "run_times": {"this_property": ["Our DFT code, r²SCAN single point with Bader charges (5 atoms, 1,125 k-points): 22 s on 4 vCPUs (AMD EPYC)."]}}